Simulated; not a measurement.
{"formula": "Ti4NbC3N2", "space_group": "R-3m", "property": "optical response and colour of a metal", "method": {"name": "r²SCAN", "program": "dft", "known_error": "In our tests on 21 metals, its reflectance near 633 nm missed the measured one by 4 percentage points in the median, but by 19 to 28 in copper, TiN and AuAl₂, and in an earlier test by 38 in VN."}, "notes": ["The spectrum is that of independent particles, without local fields or spin–orbit coupling. The free electrons' damping isn't calculated, but taken as 0.1 eV. The transitions between bands are smeared by 0.1 eV, and their lifetimes, which would smooth peaks and dips, are left out.", "A reflectance is a flat surface's at normal incidence, and the colour is that of its mirror reflection in daylight. They and ε are means over polarisations. The film is free-standing and has that mean ε, and the sunlight is AM1.5G. The sphere is far smaller than the wavelength, and a value for a range is a mean over photon energy. The dip is the lowest clear local minimum from 390 to 750 nm, and its place is only rough.", "The lowest plasmon is taken as the first energy at which ε₁ rises through zero with an ε₂ under 2, or under 5 if that zero is sharp. The strongest peak of energy loss can lie far higher. Over 8 eV ε₁ often grazes zero, so the plasmon can be many eV wide, and another zero could have counted. Its energy hasn't been tested against measurement."], "values": {"unscreened_plasma_energy_of_free_electrons_eV": 5.2, "least_unscreened_plasma_energy_over_polarisations_eV": 3.89, "polarisation_of_plasmon_and_onset": "across c", "lowest_plasmon_eV": 12.58, "interband_onset_eV": null, "reflectance_percent": {"450 nm": 33, "550 nm": 29, "633 nm": 32, "650 nm": 34}, "permittivity_at_633_nm": {"ε1": 1.3, "ε2": 6.6}, "dip_in_reflectance": {"wavelength_nm": 560, "reflectance_percent": 29}, "interband_ε2": {"0.5 eV": 64, "0.75 eV": 39, "1 eV": 14, "1.25 eV": 8.0, "1.5 eV": 6.1, "2 eV": 6.3, "3 eV": 9.1, "5 eV": 11}, "colour_CIELAB": {"L*": 62, "a*": 3, "b*": -4, "C*": 5}, "sunlight_absorbed_by_an_opaque_piece_percent": 45, "daylight_through_a_10_nm_film_percent": 51, "width_of_hyperbolic_range_eV": 0.0, "absorption_of_a_small_sphere_in_water_um2_per_um3": {"400 to 700 nm": 16, "700 to 1350 nm": 11}, "mean_interband_ε2_from_800_to_2500_nm": 23}, "structure": {"cell": {"a": 3.056, "c": 37.485}, "sites": [["Ti", "6c", 0, 0, 0.199], ["Ti", "6c", 0, 0, 0.4008], ["Nb", "3a", 0, 0, 0], ["C", "3b", 0, 0, 0.5], ["C", "6c", 0, 0, 0.2976], ["N", "6c", 0, 0, 0.1008]], "relaxed_in": "r²SCAN", "starting_structure": "a calculated one, made by putting other elements into a structure from the Materials Project or the Crystallography Open Database and relaxing it with the learned potential PET-OMat"}, "ground_state": {"method": "r²SCAN", "program": "dft", "energy_above_hull_meV_per_atom": 10, "magnetic_order": "none"}, "notes_on_the_results": {"notes": ["The free electrons' plasma energy is 5.20 eV (5.7 across c and 3.9 along c). The plasmon is given for light polarised across c, where the crystal conducts best. That polarisation's ε₁ first rises through zero at 1.88 eV, but with an ε₂ of 6.3 that is too damped to count as a plasmon. The lowest zero that is sharp, or has little loss, is the plasmon at 12.58 eV.", "Up to 8 eV, the mean ε₂ of the transitions between bands has a local peak of 16 at 3.7 eV. For light polarised across c, the ε₂ of the transitions between bands is already over 1 at 0.3 eV, the lowest energy that is looked at, so no onset is given. A clear window, in which it stays under 1 just above the plasmon, is looked for only where the plasmon lies under 5 eV.", "Between 0.5 and 5 eV, a small sphere of it in water absorbs with its most prominent peak at 1.72 eV, where its cross-section for each volume is 27 μm² per μm³ and ε is −2.7 + 6.3i for the polarisation that absorbs most. By 5 eV that cross-section has risen further, to 39. The sphere's plasmon needs ε₁ near −3.5 and a small ε₂."]}, "run_times": {"this_property": ["r²SCAN single point with independent-particle optics (10 atoms, 675 k-points, 103 bands, k·p interpolation between the k-points): 50 s on 4 vCPUs (AMD EPYC)."]}}